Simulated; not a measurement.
{"formula": "KAgSn2I6", "space_group": "R3", "property": "Mössbauer parameters", "of": {"nucleus": "119Sn"}, "method": {"name": "r²SCAN+rVV10", "program": "dft", "known_error": "In our tests its isomer shifts missed 27 measured ones by 0.12 mm/s on average, and its splittings were typically a quarter off, and too large for tin(II)."}, "notes": ["The parameters are for atoms at rest. Velocities are for the γ ray of 23.87 keV. The splitting has the sign of eQVzz, for the excited level's tabulated quadrupole moment Q of −132 mb (Stone, IAEA, INDC(NDS)-0833, 2021). A site's number counts its element's sites in the structure's order.", "The isomer shift is against CaSnO₃ or SnO₂, from the density at the nucleus by a straight line that is fitted to the measured shifts of 27 sites. How well it ranks similar crystals hasn't been tested.", "Spin–orbit coupling is left out, which can move the gradients at and beside Sn and I. In our tests it moved some heavy elements' by next to nothing, and Bi's in Bi₂Se₃ by over half.", "The remaining notes are on the crystal's structure and ground state.", "r²SCAN+rVV10 puts Cu's and Ag's filled d levels too high, so such a compound's gap is typically 1 to 2 eV too narrow, and can close.", "With spin–orbit coupling a gap in r²SCAN+rVV10 is usually too narrow, so it needn't be nearer the real one than the gap without."], "values": {"sites": {"Sn1": {"isomer_shift_mm_per_s": 3.91, "quadrupole_splitting_mm_per_s": -0.01, "Vzz_1e21_V_per_m2": 0.176, "asymmetry": 0, "Vzz_axis": "along c"}, "Sn2": {"isomer_shift_mm_per_s": 3.91, "quadrupole_splitting_mm_per_s": 0.06, "Vzz_1e21_V_per_m2": -0.75, "asymmetry": 0, "Vzz_axis": "along c"}}, "mean_isomer_shift_mm_per_s": 3.91}, "structure": {"cell": {"a": 7.904, "c": 22.158}, "sites": [["K", "3a", 0, 0, 0], ["Ag", "3a", 0, 0, 0.4917], ["Sn", "3a", 0, 0, 0.306], ["Sn", "3a", 0, 0, 0.8157], ["I", "9b", 0.0162, 0.3385, 0.2341], ["I", "9b", 0.0097, 0.6307, 0.0748]], "relaxed_in": "r²SCAN+rVV10", "starting_structure": "a calculated one from the Alexandria database"}, "ground_state": {"method": "r²SCAN+rVV10", "program": "dft", "energy_above_hull_meV_per_atom": 47, "magnetic_order": "none"}, "notes_on_the_results": {"notes": ["By Löwdin's projections, Sn1's valence shell holds 1.94 s and 1.71 p electrons, of which the p orbital along the axis of Vzz holds 0.57 electrons, and the two across it 0.57 each on average; Sn2's valence shell holds 1.94 s and 1.71 p electrons, of which the p orbital along the axis of Vzz holds 0.58 electrons, and the two across it 0.56 each on average. These counts move charge from anions to cations, so they compare only between sites with like neighbours, and to about 0.03 electron. In our tests an imbalance of under 0.2 electron followed the gradient poorly. In a few test crystals an s electron was worth about +3.6 mm/s of shift, and a p electron −0.4."]}, "run_times": {"this_property": ["r²SCAN+rVV10 single point with electric field gradients (10 atoms, 100 k-points): 42 s on 4 vCPUs (Intel Xeon).", "r²SCAN+rVV10 single point (10 atoms, 100 k-points): 60 s on 4 vCPUs (Intel Xeon).", "Together these used 6.8 vCPU-minutes."]}}